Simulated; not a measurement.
{"formula": "ErY2In3Te6", "space_group": "C2/m", "property": "band gap", "method": {"name": "HSE06, without phonons or spin–orbit coupling", "program": "our DFT code", "known_error": "In our tests on six semiconductors with 4f electrons in the core, HSE06's gap was narrower than the measured one, mostly an edge of absorption, by 0.35 eV on average and by up to 0.6."}, "notes": ["Spin–orbit coupling, which is left out, may narrow or close this gap.", "In our tests on 257 tellurides, it took 0.2 eV off the gap in the median, and up to 0.6.", "HSE06's band edges were sought on its k-mesh, at points where the ground state's bands lie at or near their edges, and where its own levels pointed to a narrower gap. So a place that symmetry doesn't fix is usually taken from those bands, and is only rough.", "Real 4f levels can lie within the gap, and absorb light below it.", "Coordinates of k are in the reciprocal axes of the conventional cell.", "The remaining notes are on the crystal's structure and ground state.", "Er is calculated as trivalent, with its 4f electrons held in the core, so their moment and levels are left out. Its PAW file is pslibrary's, regenerated with an added f projector that was set by agreement with VASP.", "The ground state's values with spin–orbit coupling are our DFT code's without it, plus the changes that VASP finds in r²SCAN, since our DFT code can't add it with our PAW files that hold 4f electrons in the core."], "caution": "The crystal's structure or ground state is in some doubt; see the notes after the results.", "structure": {"cell": {"a": 7.558, "b": 13.088, "c": 8.405, "beta": 107.42}, "sites": [["Er", "2a", 0, 0, 0], ["Y", "4g", 0, 0.3334, 0], ["In", "2d", 0, 0.5, 0.5], ["In", "4h", 0, 0.1675, 0.5], ["Te", "4i", 0.2569, 0, 0.7789], ["Te", "8j", 0.2386, 0.1653, 0.2202]], "relaxed_in": "r²SCAN+rVV10", "starting_structure": "a calculated one from the Alexandria database"}, "values": {"band_gap_eV": 0.22, "gap_type": "indirect", "valence_top_at": "zone-boundary point k = (0, 0, 0.5)", "conduction_bottom_at": "zone-boundary point k = (0.5, 0.5, −0.5)", "least_direct_gap_eV": 0.91, "least_direct_gap_at": "near k = (0, 0.1, 0.5)", "band_gap_with_spin_orbit_eV": null}, "ground_state": {"method": "r²SCAN+rVV10", "program": "our DFT code", "energy_above_hull_meV_per_atom": 20, "band_gap_eV": 0.0, "band_gap_with_spin_orbit_eV": 0.0, "magnetic_order_without_4f_moments": "none"}, "notes_on_the_results": {"notes": ["The gap with spin–orbit coupling isn't calculated, since our PAW files with 4f electrons in the core are only scalar-relativistic. The change that VASP finds in the ground state's gap can't stand in for it, since that gap is closed or may be inverted.", "The remaining notes are on the crystal's structure and ground state.", "The ground state's bands, in r²SCAN+rVV10, touch or overlap only slightly, and that functional can close a real gap."]}, "run_times": {"this_property": ["Our DFT code, HSE06 single point with band energies, 3 runs (12 atoms, 36 k-points): from 8.1 min (bands at 5 k-points) to 9.9 min (bands at 15 k-points) on 16 vCPUs (Intel Xeon), summing to 27 min."]}}